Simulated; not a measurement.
{"reaction": "RuHF4 → RuF3 + HF", "what": "Reductive elimination of H–F from tetrafluorohydridoruthenium, in the gas", "about": "Each species is calculated as one uncharged molecule in vacuum, in its lowest form found, whatever its form in a real solid, liquid or vapour. Molecules are chosen to fill series, and some have never been made.", "series": ["Reductive elimination of H–F from MHF4, in the gas"], "method": {"program": "The DFT code, in Gaussian basis sets, with all electrons and scalar relativity (X2C).", "structures": "Shapes, conformers and spins were searched with the learned potential OrbMol-v2. The lowest few of each spin were then relaxed in PBE0-D3(BJ), which also gave the harmonic vibrations. That used x2c-TZVPPall on C and H, and the energies' basis on other atoms.", "energies": "Single points on those structures, each with a search for lower electronic states, in x2c-TZVPPall (quadruple zeta from K on) with added diffuse functions, and with no counterpoise correction. Open shells are unrestricted, and so is a singlet where that lowers it. Each species has the spin that is lowest in ωB97M-V, which is the main method. ωB97M(2) is a double hybrid. Its second-order term can fail badly for a partly filled d shell, above all in the first row.", "CCSD(T)": "On restricted Hartree–Fock orbitals, in x2c-TZVPPall, plus MP2's change on going to x2c-QZVPPall with added diffuse functions. Hf to Hg instead have cc-pwCVTZ-PP and cc-pwCVQZ-PP, with core potentials. The valence is correlated, with any shells just under it, and the rest is frozen. It isn't extrapolated to a complete basis.", "thermal_terms": "An ideal gas at 1 bar, of rigid rotors with PBE0-D3(BJ)'s unscaled harmonic vibrations. The entropy of modes under about 100 cm⁻¹ is damped by Grimme's formula. Only one conformer counts, so entropies and free energies of floppy molecules are rough. All the methods share these terms, and the spin–orbit shift.", "charges_and_bond_orders": "Intrinsic charges and spin populations come from the DFT code's own form of intrinsic atomic orbitals, and bond orders are Wiberg–Mayer indices in similar orbitals.", "spin_orbit_coupling": "Its shift is that of self-consistent two-component PBE0, in a triple-zeta basis with spin–orbit core potentials on heavy atoms. A light degenerate radical has its first-order lowering instead, and a free F, Cl or Br atom has its hydride's shift plus that lowering (an atom's from the DFT code's built-in PBE atom)."}, "check_against_measurements": "This reaction counts as unchecked, as the check had too few cases like it. On 16 measured enthalpies of reductive elimination (of H2, CH4, SiH4 or a halogen, mostly from groups 13 and 14), ωB97M-V is off by a mean of 11 kJ/mol (3.7%), and passes the marks that were set beforehand.", "check_of_the_search": "Of 139 random reactions that were searched again, with 2.5 times the effort and other random starts, 0 of 263 species and 2 of 32 saddles came out over 4 kJ/mol lower. The largest fall in a barrier was 41 kJ/mol (13%). The reaction enthalpies moved by a mean of 0.1 kJ/mol (0.04%). That leaves out 1 whose repeat hadn't ended.", "products_less_reactants": {"enthalpy_at_298_K_kJ_per_mol": {"ωB97M-V": -29.8, "PBE0-D3(BJ)": -4.5, "r²SCAN-D4": 59.3, "ωB97M(2)": -11.6, "CCSD(T)": -15.0}, "agreement": "The 5 values disagree on its sign. They span 89 kJ/mol, or 299% of ωB97M-V's.", "its_parts_kJ_per_mol": {"ωB97M-V electronic energy": -30.5, "spin–orbit shift": -1.1, "PBE0-D3(BJ) zero-point energy": -3.5, "heating to 298 K": 5.3}, "PBE0-D3(BJ)_entropy_at_298_K_J_per_mol_K": 157, "ωB97M-V_Gibbs_energy_at_1_bar_kJ_per_mol": {"298 K": -77, "500 K": -109, "700 K": -140}, "D3(BJ)_dispersion's_part_of_PBE0's_value_kJ_per_mol": 3.6}, "barrier": {"path": "One step, in the reactant's spin, in which a hydrogen moves from the centre to the ligand, which leaves. No other mechanism was searched, and one may be faster.", "search": "It's the lowest found in 80 tries with the learned potential OrbMol-v2, refined in PBE0-D3(BJ). It was followed downhill to both sides in PBE0-D3(BJ) too.", "check_against_measurements": "This reaction counts as unchecked, as the check had too few cases like it. A check on 9 measured activation energies (of β-hydride elimination from alkyls of B, Al and Ga, and of the decay of SiH4, Si2H6 and GeH4) missed its marks, as only 5 gave a saddle in PBE0. With ωB97M-V added for such saddles, 9 of the same cases give one, and ωB97M-V is off by a mean of 10 kJ/mol (6.3%), and most on Si2H6, whose saddle lies under its products. Its changes between like molecules are 83% off, and too few are clear for a verdict.", "from_the_separate_reactants_to_the_saddle_without_tunnelling": {"enthalpy_at_298_K_kJ_per_mol": {"ωB97M-V": 59.8, "PBE0-D3(BJ)": 64.4, "r²SCAN-D4": 74.3, "ωB97M(2)": 65.6, "CCSD(T)": 62.5}, "agreement": "The 5 values agree on its sign. They span 15 kJ/mol, or 24% of ωB97M-V's.", "its_parts_kJ_per_mol": {"ωB97M-V electronic energy": 65.9, "spin–orbit shift": -0.1, "PBE0-D3(BJ) zero-point energy": -5.8, "heating to 298 K": -0.1}, "PBE0-D3(BJ)_entropy_at_298_K_J_per_mol_K": 12, "ωB97M-V_Gibbs_energy_at_1_bar_kJ_per_mol": {"298 K": 56, "500 K": 54, "700 K": 52}, "D3(BJ)_dispersion's_part_of_PBE0's_value_kJ_per_mol": 0.1}, "saddle_in_PBE0-D3(BJ)": {"imaginary_wavenumber_cm⁻¹": 1141, "breaking": [{"bond": "Ru–H", "length_Å": 1.615, "order": 0.57}, {"bond": "Ru–F", "length_Å": 1.951, "order": 0.51}], "forming": [{"bond": "F–H", "length_Å": 1.407, "order": 0.26}], "moving_hydrogen's_intrinsic_charge_e": 0.26, "centre's_intrinsic_charge_e": 1.66, "atoms_Å": "Ru 0.000 0.000 0.000; H -1.041 -0.521 -1.119; F -1.925 0.168 -0.268; F 1.790 -0.347 -0.053; F -0.311 -1.453 1.077; F 0.225 1.611 -0.849"}}, "rates": {"method": "Transition-state theory for this one path, with no tunnelling or recrossing. It's capped where the step or its reverse would outrun the collisions of hard spheres 5 Å across. It's the forward rate alone, in the high-pressure limit, so a small molecule at a reactor's pressure can be far slower, and a surface far faster. The rates aren't checked against measurements, and an error of 10 kJ/mol changes one 8-fold at 300 °C. The methods share their entropies, whose error can be tenfold too, and isn't in the spread.", "200 °C": {"log10_of_the_rate_per_s": {"ωB97M-V": 7.0, "PBE0-D3(BJ)": 6.5, "r²SCAN-D4": 5.4, "ωB97M(2)": 6.4, "CCSD(T)": 6.7}, "spread_across_methods_in_powers_of_ten": 1.6, "in_ωB97M-V": {"set_by": "the saddle", "ΔH_kJ_per_mol": 59, "log10_of_the_prefactor_of_exp(−ΔH/RT)_per_s": 13.5}}, "300 °C": {"log10_of_the_rate_per_s": {"ωB97M-V": 8.2, "PBE0-D3(BJ)": 7.8, "r²SCAN-D4": 6.9, "ωB97M(2)": 7.7, "CCSD(T)": 8.0}, "spread_across_methods_in_powers_of_ten": 1.3, "in_ωB97M-V": {"set_by": "the saddle", "ΔH_kJ_per_mol": 58, "log10_of_the_prefactor_of_exp(−ΔH/RT)_per_s": 13.6}}, "400 °C": {"log10_of_the_rate_per_s": {"ωB97M-V": 9.1, "PBE0-D3(BJ)": 8.7, "r²SCAN-D4": 8.0, "ωB97M(2)": 8.6, "CCSD(T)": 8.9}, "spread_across_methods_in_powers_of_ten": 1.1, "in_ωB97M-V": {"set_by": "the saddle", "ΔH_kJ_per_mol": 58, "log10_of_the_prefactor_of_exp(−ΔH/RT)_per_s": 13.6}}}, "species": [{"species": "RuHF4", "name": "tetrafluorohydridoruthenium", "formula": "HF4Ru", "spin": "quartet", "⟨S²⟩_in_ωB97M-V": 3.768, "spins_tried": ["doublet", "quartet"], "electronic_energies_of_other_low_spins_over_this_one_kJ_per_mol": {"broken-symmetry doublet (a mixture of spins, with ⟨S²⟩ = 1.49 in ωB97M-V)": {"ωB97M-V": 50.2, "PBE0-D3(BJ)": 51.8, "r²SCAN-D4": 52.8, "ωB97M(2)": 47.9}}, "starts_relaxed": {"by the learned potential": 34, "by DFT, until clearly higher": 10}, "in_PBE0-D3(BJ)": {"bonds_to_the_centre": [{"ligand": "H", "count": 1, "distances_Å": {"Ru–H": 1.555}, "bond_order": 0.82, "relaxed_force_constant_N_per_m": 288, "ligand's_intrinsic_charge_e": 0.09}, {"ligand": "F", "count": 4, "distances_Å": {"Ru–F": 1.831}, "bond_order": 0.71, "relaxed_force_constant_N_per_m": 463, "ligand's_intrinsic_charge_e": -0.47}], "angles_degrees": {"F–Ru–F": [90, 174], "F–Ru–H": [93]}, "centre's_charge_e": {"intrinsic": 1.78, "Bader": 2.09}, "centre's_intrinsic_spin_population": 2.31, "dipole_moment_D": 0.52, "highest_filled_level_eV": -9.84, "orbital_gap_eV": 4.15, "zero_point_energy_kJ_per_mol": 43.4, "entropy_at_298_K_J_per_mol_K": 338, "strongest_harmonic_infrared_bands_[cm⁻¹,km/mol]": [[209, 22], [254, 15], [569, 15], [730, 497], [2215, 23]], "atoms_Å": "Ru 0.000 0.000 0.000; H -0.201 -0.773 -1.334; F -1.775 0.426 0.139; F 1.801 -0.326 0.033; F -0.283 -1.490 1.026; F 0.309 1.591 -0.853"}}, {"species": "RuF3", "name": "ruthenium trifluoride", "formula": "F3Ru", "spin": "quartet", "⟨S²⟩_in_ωB97M-V": 3.758, "spins_tried": ["doublet", "quartet", "sextet"], "electronic_energies_of_other_low_spins_over_this_one_kJ_per_mol": {"doublet": {"ωB97M-V": 34.8, "PBE0-D3(BJ)": 48.3, "r²SCAN-D4": 55.3, "ωB97M(2)": 33.1}}, "starts_relaxed": {"by the learned potential": 54, "by DFT, until clearly higher": 15}, "in_PBE0-D3(BJ)": {"bonds_to_the_centre": [{"ligand": "F", "count": 1, "distances_Å": {"Ru–F": 1.857}, "bond_order": 0.76, "relaxed_force_constant_N_per_m": 408, "ligand's_intrinsic_charge_e": -0.5}, {"ligand": "F", "count": 2, "distances_Å": {"Ru–F": 1.842}, "bond_order": 0.71, "relaxed_force_constant_N_per_m": 435, "ligand's_intrinsic_charge_e": -0.53}], "angles_degrees": {"F–Ru–F": [98, 163]}, "centre's_charge_e": {"intrinsic": 1.57, "Bader": 1.77}, "centre's_intrinsic_spin_population": 2.6, "dipole_moment_D": 2.51, "highest_filled_level_eV": -8.29, "orbital_gap_eV": 3.76, "zero_point_energy_kJ_per_mol": 15.0, "entropy_at_298_K_J_per_mol_K": 321, "strongest_harmonic_infrared_bands_[cm⁻¹,km/mol]": [[144, 18], [194, 13], [645, 77], [678, 16], [700, 289]], "atoms_Å": "Ru 0.000 0.000 0.000; F 0.386 1.091 -1.453; F 1.616 0.137 0.873; F -1.727 -0.450 -0.456"}}, {"species": "HF", "name": "hydrogen fluoride", "formula": "HF", "smiles": "F", "spin": "singlet"}], "run_times": ["search over shapes, conformers and spins, with the learned potential OrbMol-v2, 3 runs (2 to 6 atoms): 10 to 35 s each on 4 vCPUs (AMD EPYC).", "PBE0-D3(BJ) relaxations and vibrations, in the DFT code, 3 runs (2 to 6 atoms): 4 to 2,073 s each on 4 vCPUs (AMD EPYC).", "single points in four functionals, with PBE0's charges and bond orders, in the DFT code, 6 runs (2 to 6 atoms): 9 to 117 s each on 4 vCPUs (AMD EPYC).", "PBE0 single points without and with spin–orbit coupling, in the DFT code, 4 runs (2 to 6 atoms): 3 to 35 s each on 4 vCPUs (AMD EPYC).", "CCSD(T) in a triple-zeta basis, and MP2 in a quadruple-zeta one, in the DFT code, 3 runs (4 to 6 atoms): 167 to 261 s each on 8 vCPUs (AMD EPYC).", "CCSD(T) in a triple-zeta basis, and MP2 in a quadruple-zeta one, in the DFT code (2 atoms): 3 s on 4 vCPUs (AMD EPYC).", "search for the saddle point, with the learned potential OrbMol-v2, 2 runs (6 atoms): 130 to 153 s each on 4 vCPUs (AMD EPYC).", "PBE0-D3(BJ) saddle search and vibrations, in the DFT code (6 atoms): 432 s on 4 vCPUs (AMD EPYC)."]}